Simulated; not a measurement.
{"formula": "LaRh2Al2", "space_group": "I4/mmm", "property": "orbital make-up of the electronic states", "method": {"name": "r²SCAN, with Löwdin's projections of the states", "program": "our DFT code", "known_error": "In our tests on 61 crystals, our DFT code and VASP agreed within 0.05 eV on a centre and 1 point on a share nine times in ten, but another choice of orbitals often changes a share by 10 to 60% of itself, and typically moves a centre by 0.1 eV, or by 0.3 for an early metal's d and 0.7 for a metal's p."}, "notes": ["Our DFT code projects the states on free atoms' orbitals, made orthogonal by Löwdin's method, and our own script averages over energy, so counts and shares are approximate.", "A shell's centre is the mean energy of the middle 80% of its filled states, over all its element's atoms, and its marks are the means around their 10% and 90% points. Its count includes its share of the bonds, so a formally empty shell has one too.", "Energies are from the Fermi level, and states are counted down to −12 eV, or −17 for La 5d and Al 3p. A shell may have gaps between its marks, so its centre is a mean and needn't be a level. Weight in a distant band can pull a mark far out, and the centre too.", "Densities of states are of both spins, and are converged to about 5%, except beside narrow peaks and in dips. Those at the Fermi level are averaged over about 0.1 eV, so beside a steep edge they take in its tail.", "The rest of the states lies in shells that aren't named, such as most elements' outer s, or in no orbital, as between the atoms. Most metals' empty p shells aren't projected on, so their neighbours' counts and shares take in part of that weight.", "The d shell of La is wide enough to take in part of the neighbours' states, so its weight in the filled states and at the Fermi level can be too high.", "The f shell of La is empty in the free atom, so its count is mixed in from other states, and its weight in the filled states and at the Fermi level depends much on the projection."], "caution": "The crystal's structure or ground state is in some doubt; see the notes after the results.", "structure": {"cell": {"a": 4.271, "c": 20.77}, "sites": [["La", "4e", 0, 0, 0.1313], ["Rh", "4d", 0, 0.5, 0.25], ["Rh", "4e", 0, 0, 0.4317], ["Al", "4c", 0, 0.5, 0], ["Al", "4e", 0, 0, 0.3082]], "relaxed_in": "r²SCAN", "starting_structure": "a calculated one from the Alexandria database"}, "values": {"filled_shells": {"La 5d": {"electrons_per_atom": 2.0, "centre_eV": -2.6, "lower_mark_eV": -5.8, "upper_mark_eV": -0.4}, "La 4f": {"electrons_per_atom": 0.2, "centre_eV": -1.82, "lower_mark_eV": -4.1, "upper_mark_eV": -0.3}, "Rh 4d": {"electrons_per_atom": 8.5, "centre_eV": -2.58, "lower_mark_eV": -4.3, "upper_mark_eV": -1.4}, "Al 3p": {"electrons_per_atom": 2.0, "centre_eV": -2.9, "lower_mark_eV": -6.2, "upper_mark_eV": -0.4}}, "states_at_the_fermi_level_per_eV_per_atom": 0.45, "mean_states_per_eV_per_atom_in_ranges_from_the_fermi_level": {"−1.5 to 0 eV": 0.53, "−0.3 to 0 eV": 0.49, "0 to 0.3 eV": 0.51, "0 to 1.5 eV": 0.58}, "shares_at_the_fermi_level_percent": {"Al 3p": 35, "Rh 4d": 27, "La 5d": 24, "La 4f": 3, "the rest": 12}, "states_at_the_fermi_level_per_eV_per_atom_of_its_element": {"La 5d": 0.54, "La 4f": 0.064, "Rh 4d": 0.31, "Al 3p": 0.4}}, "ground_state": {"method": "r²SCAN", "program": "our DFT code", "energy_above_hull_meV_per_atom": 65, "magnetic_order": "none"}, "notes_on_the_results": {"notes": ["Within 1.5 eV of the Fermi level the density of states, per eV and atom and averaged over about 0.1 eV, is highest (0.93) at the lower end of that range. Within 1.5 eV of the Fermi level it is lowest (0.42) at −1.00 eV.", "The remaining notes are on the crystal's structure and ground state.", "Another structure of this formula, one from OQMD in space group P4/nmm, lies 22 meV per atom below the crystal."]}, "run_times": {"this_property": ["Our DFT code, r²SCAN single point with density of states (10 atoms, 9×9×9 k-mesh, 16×16×16 k-mesh for the density of states): 35 s on 16 vCPUs (Intel Xeon)."]}}